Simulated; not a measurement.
{"formula": "Al4SiC4", "space_group": "P6_3mc", "property": "second-order optical susceptibility", "method": {"name": "r²SCAN perturbation theory to third order, for the electrons at low frequency with the ions held", "program": "The DFT code, with our own scripts for the figures over directions", "known_error": "In our tests on CdTe, ZnGeP₂, GaAs and ZnO, whose gaps in r²SCAN are under 1.5 eV, the largest entries were 1.2, 1.2, 1.35 and 3.2 times those measured with infrared light (ZnO's by Zu et al., arXiv:2304.14532), and a smaller entry was far rougher."}, "notes": ["The response has local fields but no excitons, and keeps r²SCAN's own gap, which is about 1.7 eV on its k-mesh, though a mesh can miss the band edges.", "d is half of χ⁽²⁾, in Voigt's notation with x along a and z along c. Symmetry, and Kleinman's at low frequency, gives the entries that aren't listed, and all change sign in the inverted crystal.", "A powder's d is Kurtz and Perry's root mean square over orientations, which ignores phase matching. The largest d is a size, without its sign.", "The remaining notes are on the crystal's structure and ground state.", "The gap in r²SCAN is typically 20 to 30% too narrow, by our tests."], "caution": "The crystal's structure or ground state is in some doubt; see the notes after the results.", "values": {"powder_d_pm_per_V": 4.37, "largest_d_with_pump_and_harmonic_polarised_alike_pm_per_V": 10.0, "light_polarised_for_that_d": "along c", "d_pm_per_V": {"d33": -10.0, "d31": -0.35}, "refractive_indices_for_light_polarised": {"across c": 2.61, "along c": 2.788}, "miller_ratio_pm_per_V": 0.019}, "structure": {"cell": {"a": 3.276, "c": 21.687}, "sites": [["Al", "2a", 0, 0, 0], ["Al", "2b", "1/3", "2/3", 0.0849], ["Al", "2b", "1/3", "2/3", 0.3035], ["Al", "2b", "1/3", "2/3", 0.8956], ["Si", "2a", 0, 0, 0.1858], ["C", "2a", 0, 0, 0.1], ["C", "2a", 0, 0, 0.3488], ["C", "2b", "1/3", "2/3", 0.2132], ["C", "2b", "1/3", "2/3", 0.9836]], "relaxed_in": "r²SCAN", "starting_structure": "a measured one from the Crystallography Open Database"}, "ground_state": {"method": "r²SCAN", "program": "dft", "energy_above_hull_meV_per_atom": 51, "magnetic_order": "none"}, "notes_on_the_results": {"notes": ["Miller's ratio is the powder's d over the cube of the mean linear susceptibility. The run bounds its own numerical error at 0.22 pm/V in an entry of d.", "The remaining notes are on the crystal's structure and ground state.", "Learned potentials relaxed some other structures of this formula and put them higher, and DFT didn't calculate them, so one may still be lower."]}, "run_times": {"this_property": ["r²SCAN DFPT Raman tensors and χ⁽²⁾ with their ground state (18 atoms, 98 k-points, 288-point k-mesh for the field's response in a reduced basis): 3.6 min on 16 vCPUs (AMD EPYC)."]}}